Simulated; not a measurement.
{"formula": "Ti2Ni3PdAl2", "space_group": "P-4m2", "property": "optical response and colour of a metal", "method": {"name": "r²SCAN", "program": "dft", "known_error": "In our tests on 21 metals, its reflectance near 633 nm missed the measured one by 4 percentage points in the median, but by 19 to 28 in copper, TiN and AuAl₂, and in an earlier test by 38 in VN."}, "notes": ["The spectrum is that of independent particles, without local fields or spin–orbit coupling. The free electrons' damping isn't calculated, but taken as 0.1 eV. The transitions between bands are smeared by 0.1 eV, and their lifetimes, which would smooth peaks and dips, are left out.", "A reflectance is a flat surface's at normal incidence, and the colour is that of its mirror reflection in daylight. They and ε are means over polarisations. The film is free-standing and has that mean ε, and the sunlight is AM1.5G. The sphere is far smaller than the wavelength, and a value for a range is a mean over photon energy.", "The lowest plasmon is taken as the first energy at which ε₁ rises through zero with an ε₂ under 2, or under 5 if that zero is sharp. The strongest peak of energy loss can lie far higher. Over 8 eV ε₁ often grazes zero, so the plasmon can be many eV wide, and another zero could have counted. Its energy hasn't been tested against measurement."], "structure": {"cell": {"a": 4.18, "c": 6.023}, "sites": [["Ti", "2g", 0, 0.5, 0.236], ["Ni", "1a", 0, 0, 0], ["Ni", "1b", 0.5, 0.5, 0], ["Ni", "1c", 0.5, 0.5, 0.5], ["Pd", "1d", 0, 0, 0.5], ["Al", "2g", 0, 0.5, 0.7558]], "relaxed_in": "r²SCAN", "starting_structure": "a calculated one from the Open Quantum Materials Database"}, "values": {"unscreened_plasma_energy_of_free_electrons_eV": 4.09, "polarisation_of_plasmon_and_onset": "none, as they are those of the mean ε", "lowest_plasmon_eV": 15.98, "interband_onset_eV": null, "reflectance_percent": {"450 nm": 49, "550 nm": 47, "633 nm": 44, "650 nm": 44}, "permittivity_at_633_nm": {"ε1": 7.7, "ε2": 16}, "interband_ε2": {"0.5 eV": 41, "0.75 eV": 42, "1 eV": 26, "1.25 eV": 14, "1.5 eV": 13, "2 eV": 16, "3 eV": 18, "5 eV": 6.9}, "colour_CIELAB": {"L*": 74, "a*": 0, "b*": -2, "C*": 2}, "sunlight_absorbed_by_an_opaque_piece_percent": 47, "daylight_through_a_10_nm_film_percent": 25, "width_of_hyperbolic_range_eV": 0.0, "absorption_of_a_small_sphere_in_water_um2_per_um3": {"400 to 700 nm": 11, "700 to 1350 nm": 7.4}, "mean_interband_ε2_from_800_to_2500_nm": 26}, "ground_state": {"method": "r²SCAN", "program": "dft", "energy_above_hull_meV_per_atom": 22, "magnetic_order": "none"}, "notes_on_the_results": {"notes": ["The mean ε₁ first rises through zero at 1.36 eV, but with an ε₂ of 13 that is too damped to count as a plasmon. The lowest zero that is sharp, or has little loss, is the plasmon at 15.98 eV.", "Up to 8 eV, the mean ε₂ of the transitions between bands has a local peak of 21 at 2.8 eV. It is already over 1 at 0.3 eV, the lowest energy that is looked at, so no onset is given. A clear window, in which it stays under 1 just above the plasmon, is looked for only where the plasmon lies under 5 eV.", "At 633 nm, depending on the polarisation, it reflects 45% across c and 42% along c, a contrast of 3 points.", "Between 0.5 and 5 eV, a small sphere of it in water absorbs with its most prominent peak at 1.35 eV, where its cross-section for each volume is 10 μm² per μm³ and ε is −2.6 + 12i for the polarisation that absorbs most. By 5 eV that cross-section has risen further, to 72. The sphere's plasmon needs ε₁ near −3.5 and a small ε₂.", "From 5.66 eV to 5.88 eV, ε₁ is negative for one polarisation and positive for another, and that is the widest of several such stretches. But to count as hyperbolic it has to be larger in size than ε₂ in both, and no such range is 0.05 eV wide. Within that stretch it comes nearest at 5.76 eV, where ε is 0.27 + 7.3i across c and −0.54 + 8.2i along c."]}, "run_times": {"this_property": ["r²SCAN single point with independent-particle optics (8 atoms, 576 k-points, 118 bands, k·p interpolation between the k-points): 62 s on 4 vCPUs (AMD EPYC)."]}}